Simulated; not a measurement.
{"formula": "Ba(XeF2)5(AsF6)2", "space_group": "Fmmm", "property": "electronic permittivity and Born charges", "method": {"name": "HSE06 perturbation theory, with the ions held, on the structure from r²SCAN", "program": "dft", "known_error": "In our tests of HSE06 on 19 crystals without moments, the electronic permittivity was typically 2% from the measured one, and at worst 35% too low."}, "notes": ["The indices and the reflectance, at normal incidence, hold well below the gap and above the vibrations, and the polarisability is by Clausius and Mossotti's relation. A single permittivity is a mean over directions, and the single index and the reflectance follow from the mean electronic permittivity. The principal indices are listed lowest first, and the birefringence is their spread.", "Tensors have x along a and y in the plane of a and b, and a Born tensor is that of the atom at its site's listed position, with a row for each direction of the field. An element's sites are numbered in the structure's order.", "The structure's stability wasn't tested in HSE06.", "The values leave out spin–orbit coupling.", "The remaining notes are on the crystal's structure and ground state.", "The gap of a halide in r²SCAN is typically 25 to 35% too narrow, by our tests."], "values": {"electronic_permittivity": 2.22, "refractive_index": 1.49, "principal_refractive_indices": [1.426, 1.485, 1.555], "birefringence": 0.128, "reflectance_below_the_gap": 0.039, "electronic_polarisability_Å3_per_formula_unit": 38.1, "electronic_permittivity_tensor": [[2.03, 0, 0], [0, 2.42, 0], [0, 0, 2.2]], "born_charges_e": [{"site": "Ba", "mean": 3.25, "tensor": [[3.17, 0, 0], [0, 3.49, 0], [0, 0, 3.09]]}, {"site": "As", "mean": 4.02, "tensor": [[4.04, 0, -0.14], [0, 4.06, 0], [-0.08, 0, 3.96]]}, {"site": "Xe1", "mean": 1.92, "tensor": [[1.07, 0, 0], [0, 3.63, 0], [0, 0, 1.07]]}, {"site": "Xe2", "mean": 2.01, "tensor": [[1.07, 0, 0], [0, 1.73, 0.82], [0, 1.17, 3.22]]}, {"site": "Xe3", "mean": 2.12, "tensor": [[1.58, 0.99, 0], [0.67, 3.63, 0], [0, 0, 1.15]]}, {"site": "F1", "mean": -0.96, "tensor": [[-0.57, 0, 0], [0, -1.82, 0], [0, 0, -0.5]]}, {"site": "F2", "mean": -1.05, "tensor": [[-0.52, 0, 0], [0, -0.92, -0.56], [0, -0.79, -1.71]]}, {"site": "F3", "mean": -0.96, "tensor": [[-1.16, 0, -0.42], [0, -0.7, 0], [-0.42, 0, -1.01]]}, {"site": "F4", "mean": -1.12, "tensor": [[-0.9, -0.69, 0], [-0.71, -1.94, 0], [0, 0, -0.52]]}, {"site": "F5", "mean": -0.88, "tensor": [[-0.77, 0.22, 0.18], [0.2, -1.01, -0.27], [0.18, -0.27, -0.86]]}]}, "structure": {"cell": {"a": 11.845, "b": 13.784, "c": 13.551}, "sites": [["Ba", "4a", 0, 0, 0], ["As", "8d", 0.25, 0, 0.25], ["Xe", "4b", 0, 0, 0.5], ["Xe", "8c", 0, 0.25, 0.25], ["Xe", "8e", 0.25, 0.25, 0], ["F", "8h", 0, 0.3543, 0], ["F", "16m", 0, 0.1772, 0.1209], ["F", "16n", 0.1295, 0, 0.1749], ["F", "16o", 0.189, 0.1139, 0], ["F", "32p", 0.1889, 0.0892, 0.3228]], "relaxed_in": "r²SCAN", "starting_structure": "a measured one from the Crystallography Open Database"}, "ground_state": {"method": "r²SCAN", "program": "dft", "energy_above_hull_meV_per_atom": 0, "magnetic_order": "none"}, "run_times": {"this_property": ["HSE06 single point (30 atoms, 2×2×2 k-mesh): 27 s on 16 vCPUs (AMD EPYC).", "HSE06 DFPT permittivity and Born charges with their ground state (30 atoms, 2×2×2 k-mesh, further k-points of its own for the field's response): 52 s on 32 vCPUs (Intel Xeon).", "Together these used 35 vCPU-minutes."]}}